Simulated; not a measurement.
{"formula": "MgBeSe2", "space_group": "Cm", "property": "band gap", "method": {"name": "HSE06, without phonons or spin–orbit coupling, but for the values that name the coupling", "program": "dft", "known_error": "In our tests on 150 semiconductors to which it gave 1 to 4 eV, HSE06 missed the measured gap by 0.3 eV on average, and was up to about 1 eV too narrow in ionic ones."}, "notes": ["In our tests on 16 gaps under 4 eV, HSE06 with the coupling was 0.2 eV narrower than measured on average, and it can be 1 eV narrower in an ionic crystal.", "Coordinates of k are in the reciprocal axes of the conventional cell."], "values": {"band_gap_eV": 3.71, "gap_type": "indirect", "valence_top_at": "Γ", "conduction_bottom_at": "zone-boundary point k = (1, 0, 0)", "least_direct_gap_eV": 3.88, "least_direct_gap_at": "Γ", "band_gap_with_spin_orbit_eV": 3.63}, "structure": {"cell": {"a": 12.912, "b": 3.875, "c": 6.926, "beta": 99.02}, "sites": [["Mg", "2a", 0, 0, 0], ["Mg", "2a", 0.241, 0, 0.7266], ["Be", "2a", 0.4894, 0, 0.4793], ["Be", "2a", 0.748, 0, 0.2476], ["Se", "2a", 0.2002, 0, 0.0782], ["Se", "2a", 0.4404, 0, 0.7742], ["Se", "2a", 0.6658, 0, 0.5121], ["Se", "2a", 0.9247, 0, 0.323]], "relaxed_in": "r²SCAN", "starting_structure": "a calculated one from the Alexandria database"}, "ground_state": {"method": "r²SCAN", "program": "dft", "energy_above_hull_meV_per_atom": 60, "band_gap_eV": 3.33, "magnetic_order": "none"}, "notes_on_the_results": {"notes": ["The gap with spin–orbit coupling is HSE06's, less the 0.08 eV that the coupling takes from the gap in r²SCAN on this structure."]}, "run_times": {"this_property": ["HSE06 single point with band energies (8 atoms, 36 k-points, bands at 5 k-points): 15 s on 16 vCPUs (AMD EPYC).", "r²SCAN+SOC single point with band energies (8 atoms, 60 k-points, with a search for the band edges over many further k-points): 19 s on 16 vCPUs (AMD EPYC).", "Together these used 9.1 vCPU-minutes.", "Of these, the runs added for a study of the band edges with spin–orbit coupling (methods run: r²SCAN+SOC) used 5.1 vCPU-minutes.", "A calculation may also rest on runs that weren't added for it."]}}